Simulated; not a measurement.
{"formula": "SiH", "space_group": "P-3m1", "property": "spin–orbit splittings at the band edges", "method": {"name": "r²SCAN with spin–orbit coupling", "program": "dft", "known_error": "In our tests on 11 semiconductors with no atom heavier than tellurium, r²SCAN's split-off energies were typically 5% under the measured ones (in Carrier and Wei, arXiv:cond-mat/0403409), while its gaps are usually too narrow, and its spin splittings have had only one test against measurement (Sakano et al., arXiv:1205.3005)."}, "notes": ["The bands, and so the gap, were made self-consistent with spin–orbit coupling, with no atom moved.", "The crystal has an inversion, which with time reversal keeps every level twofold, so no band's spins are split.", "Coordinates of k are in the reciprocal axes of the conventional cell.", "The remaining notes are on the crystal's structure and ground state.", "The gap in r²SCAN+rVV10 is typically 20 to 30% too narrow, by our tests."], "values": {"r²SCAN_gap_without_the_coupling_eV": 2.26, "r²SCAN_gap_with_the_coupling_eV": 2.25, "valence_top_at": "A", "conduction_bottom_at": "near k = (0, 0.43, 0.16)", "valence_spin_splitting_meV": 0, "valence_spin_splitting_coefficient_α_eV_Å": 0, "conduction_spin_splitting_meV": 0, "conduction_spin_splitting_coefficient_α_eV_Å": 0}, "structure": {"cell": {"a": 3.869, "c": 4.992}, "sites": [["Si", "2d", "1/3", "2/3", 0.0717], ["H", "2d", "1/3", "2/3", 0.3706]], "relaxed_in": "r²SCAN+rVV10", "starting_structure": "a measured one from the Crystallography Open Database"}, "ground_state": {"method": "r²SCAN+rVV10", "program": "dft", "energy_above_hull_meV_per_atom": 49, "magnetic_order": "none"}, "notes_on_the_results": {"notes": ["Without the coupling, neither edge is a threefold level that lies clear of the other bands, so no split-off energy is given.", "The remaining notes are on the crystal's structure and ground state.", "Its volume ends 6% smaller and its cell's c ends 8% shorter than in the measured structure from which it began. The calculation leaves out thermal and zero-point expansion."]}, "run_times": {"this_property": ["r²SCAN single point, 2 runs (4 atoms): 4 s (144 k-points) and 5 s (800 k-points) on 4 vCPUs (AMD EPYC).", "r²SCAN single point with band energies, 2 runs (4 atoms, 144 k-points): 4 s (bands at 34 k-points) and 5 s (bands at 118 k-points) on 4 vCPUs (AMD EPYC).", "r²SCAN+SOC single point with band energies (4 atoms, 144 k-points, with a search for the band edges over many further k-points): 4 s on 4 vCPUs (AMD EPYC).", "Together these used 88 vCPU-seconds."]}}